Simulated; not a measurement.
{"formula": "K3SrCe2S6", "space_group": "C2/m", "property": "electric field gradients and quadrupole couplings", "method": {"name": "r²SCAN+rVV10", "program": "dft", "known_error": "In our tests on 74 crystals, none a known magnet or with a U, 83 quadrupole couplings lay typically 10% from the measured ones, but small ones can be far off, and in four salts with nearly degenerate d orbitals Fe's Mössbauer splittings were mostly 1.6 to 3 times too large."}, "notes": ["The gradients are for atoms at rest. Vzz is the tensor's principal value of largest size. A coupling is the size of eQVzz/h, for the isotope's tabulated quadrupole moment Q (Stone, IAEA, INDC(NDS)-0833, 2021). A site's number counts its element's sites in the structure's order.", "Spin–orbit coupling is left out, which can move the gradients at and beside Ce. In our tests it moved some heavy elements' by next to nothing, and Bi's in Bi₂Se₃ by over half.", "The gradients are those of the magnetic state, whose order, uneven filling of the orbitals or slight distortion can give a site a gradient or an asymmetry that the structure's symmetry forbids. Where it makes a site's atoms differ, the largest is given. An NQR line leaves out the hyperfine field of that order, which would split it.", "The remaining notes are on the crystal's structure and ground state.", "r²SCAN leaves the 4f electron of trivalent Ce at the Fermi level, which can make an insulator a metal. A partly filled 4f shell has several states in r²SCAN, and a calculation can end in one that is up to 0.1 eV per atom above the lowest.", "r²SCAN+rVV10 can give a metal moments that are too large, or that the real one lacks, and can choose the wrong order."], "caution": "Some of these results are doubtful; see the notes after them.", "structure": {"cell": {"a": 7.283, "b": 12.611, "c": 7.639, "beta": 108.6}, "sites": [["K", "2a", 0, 0, 0], ["K", "4g", 0, 0.3378, 0], ["Sr", "2d", 0, 0.5, 0.5], ["Ce", "4h", 0, 0.1673, 0.5], ["S", "4i", 0.2178, 0, 0.7084], ["S", "8j", 0.2458, 0.3238, 0.709]], "relaxed_in": "r²SCAN+rVV10", "starting_structure": "a calculated one from the Alexandria database"}, "values": {"sites": {"K1": {"Vzz_1e21_V_per_m2": -1.86, "asymmetry": 0.13, "Vzz_axis": "at 23° to its shortest bond (to S)", "isotope": "39K", "quadrupole_coupling_size_MHz": 2.71, "highest_NQR_line_MHz": 1.36}, "K2": {"Vzz_1e21_V_per_m2": -1.48, "asymmetry": 0.21, "Vzz_axis": "at 42° to its shortest bond (to S)", "isotope": "39K", "quadrupole_coupling_size_MHz": 2.16, "highest_NQR_line_MHz": 1.09}, "Sr": {"Vzz_1e21_V_per_m2": 3.59, "asymmetry": 0.01, "isotope": "87Sr", "quadrupole_coupling_size_MHz": 26.5, "highest_NQR_line_MHz": 4.41}, "Ce": {"Vzz_1e21_V_per_m2": null}, "S1": {"Vzz_1e21_V_per_m2": -0.43, "asymmetry": 0.98, "isotope": "33S", "quadrupole_coupling_size_MHz": 0.726, "highest_NQR_line_MHz": 0.418}, "S2": {"Vzz_1e21_V_per_m2": 0.4, "asymmetry": 0.78, "isotope": "33S", "quadrupole_coupling_size_MHz": 0.672, "highest_NQR_line_MHz": 0.368}}}, "ground_state": {"method": "r²SCAN+rVV10", "program": "dft", "energy_above_hull_meV_per_atom": 0, "magnetic_order": "antiferromagnetic", "kind_of_order_is_decided_in_this_method": false}, "notes_on_the_results": {"notes": ["In 10²¹ V/m², Vzz comes out as +4.31 (asymmetry 0.03) at Ce. That isn't given as a value, since the f shell may be partly filled, and this calculation can't be relied on for which of its orbitals are filled.", "At Sr, S1 and S2, a coarser mesh of k-points may change the gradient by up to a quarter, or by 0.04 × 10²¹ V/m² where it is small.", "Where the asymmetry is near 1, Vzz's sign and axis say little.", "The remaining notes are on the crystal's structure and ground state.", "The magnetic order is undecided, since the states that were compared may fill their orbitals differently.", "The ground state's Fermi level lies less than 0.1 eV above a gap of about 1.3 eV, with 2 electrons between them for every 24 atoms, and less than 0.1 eV below a gap of about 0.6 eV, with 2 holes between them for every 24 atoms."]}, "run_times": {"this_property": ["r²SCAN+rVV10 single point with electric field gradients, 2 runs (24 atoms, spin-polarised): 2.7 min (140 k-points) and 6.6 min (315 k-points) on 16 vCPUs (Intel Xeon)."]}}